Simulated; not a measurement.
{"formula": "Ta3Ru4Ga", "space_group": "P4/mmm", "property": "Mössbauer parameters", "of": {"nucleus": "99Ru"}, "method": {"name": "r²SCAN", "program": "dft", "known_error": "In our tests its isomer shifts missed 11 measured ones by 0.06 mm/s on average, of a range of 1.9."}, "notes": ["The parameters are for atoms at rest. Velocities are for the γ ray of 89.4 keV. The coupling is eQVzz, for the excited level's tabulated quadrupole moment Q of +231 mb (Stone, IAEA, INDC(NDS)-0833, 2021).", "The isomer shift is against Ru metal, from the density at the nucleus by a straight line that is fitted to the measured shifts of 11 sites. Four of those are complex ions, which we calculated in salts of our own choice. We haven't compared this nucleus's calculated couplings with measured ones.", "Spin–orbit coupling is left out, which can move the gradients at and beside Ta. In our tests it moved some heavy elements' by next to nothing, and Bi's in Bi₂Se₃ by over half."], "values": {"sites": {"Ru": {"isomer_shift_mm_per_s": -0.17, "quadrupole_coupling_mm_per_s": 0.16, "Vzz_1e21_V_per_m2": 2.02, "asymmetry": 0.15, "Vzz_axis": "along c"}}}, "structure": {"cell": {"a": 4.329, "c": 6.453}, "sites": [["Ta", "1a", 0, 0, 0], ["Ta", "1b", 0, 0, 0.5], ["Ta", "1c", 0.5, 0.5, 0], ["Ru", "4i", 0, 0.5, 0.259], ["Ga", "1d", 0.5, 0.5, 0.5]], "relaxed_in": "r²SCAN", "starting_structure": "a calculated one from the Alexandria database"}, "ground_state": {"method": "r²SCAN", "program": "dft", "energy_above_hull_meV_per_atom": 63, "magnetic_order": "none"}, "notes_on_the_results": {"notes": ["By Löwdin's projections, Ru's d orbitals hold 7.38 electrons, and dxy + dx²−y² − (dxz + dyz)/2 − dz² is −0.01, with z along the axis of Vzz. These counts move charge from anions to cations, so they compare only between sites with like neighbours, and to about 0.03 electron. A positive imbalance makes Vzz more positive, but uneven p orbitals, which aren't counted, often outweigh it."]}, "run_times": {"this_property": ["r²SCAN single point with electric field gradients (8 atoms, 3,200 k-points): 13 s on 16 vCPUs (AMD EPYC).", "r²SCAN single point with electric field gradients (8 atoms, 1,536 k-points): 18 s on 4 vCPUs (AMD EPYC).", "r²SCAN single point (8 atoms, 720 k-points): 16 s on 4 vCPUs (AMD EPYC).", "Together these used 5.7 vCPU-minutes."]}}